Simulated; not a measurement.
{"series": "AlN with 16 X on cation sites, in a cell of 48 formula units, as a film at +2% strain", "what_changes": "the element X", "about": "These values are gathered from the members' own records, and the series may have further members that aren't given here. A pair of members is compared in the methods that have both. The methods disagree on it if two put it in opposite orders, each by more than any stated margin, and it's otherwise too close to tell if one is within that margin. Signs are counted likewise. A percentage is null where the mean size is within the margin. Agreement between methods doesn't show that they're right.", "quantities": [{"quantity": "the wurtzite phase's gap, in eV", "methods_and_checks": ["DFT, from structures that the learned potential PET-MAD proposed. Each semilocal functional has its own relaxations, and any other method is a single point on those of r²SCAN+rVV10. A film is a bulk cell, strained from its own composition's stress-free wurtzite phase. The gap counts a defect's level. The nearest checks against measurements follow. The HSE06 gap, against AlScN, AlBN, AlYN and ZnMgO films: 12% off on 13 values (mark 10%); the changes are 39% off; 7 of 8 go the right way. This missed our marks."], "members": [{"member": "Sc", "r²SCAN+rVV10": 3.17, "r²SCAN": 3.24, "PBEsol": 2.63, "LDA": 2.52, "HSE06": 4.03}, {"member": "Y", "r²SCAN+rVV10": 2.99, "r²SCAN": 3.03, "PBEsol": 2.55, "LDA": 2.51, "HSE06": 3.77}, {"member": "Gd", "r²SCAN+rVV10": 2.77, "r²SCAN": 2.8, "PBEsol": 2.36, "LDA": 2.32, "HSE06": 3.52}, {"member": "La", "r²SCAN+rVV10": 2.08, "r²SCAN": 2.11, "PBEsol": 1.66, "LDA": 1.69, "HSE06": 2.84}, {"member": "Lu", "r²SCAN+rVV10": 3.32, "r²SCAN": 3.36, "PBEsol": 2.76, "LDA": 2.78, "HSE06": 4.07}, {"member": "In", "r²SCAN+rVV10": 2.28, "r²SCAN": 2.29, "PBEsol": 1.8, "LDA": 1.98, "HSE06": 3.04}], "agreement": {"margin": 0.03, "all methods": {"on_each_member's_sign": {"agree": 6, "disagree": 0}, "on_each_pair's_order": {"agree": 14, "disagree": 0, "too_close_to_tell": 1}}, "r²SCAN against r²SCAN+rVV10": {"on_each_member's_sign": {"agree": 6, "disagree": 0}, "on_each_pair's_order": {"agree": 15, "disagree": 0}, "mean_difference": 0.0367, "mean_absolute_difference_as_percent_of_the_mean_size": 1.3, "mean_absolute_difference_in_changes_between_members_as_percent_of_their_mean_size": 3.7}, "PBEsol against r²SCAN+rVV10": {"on_each_member's_sign": {"agree": 6, "disagree": 0}, "on_each_pair's_order": {"agree": 15, "disagree": 0}, "mean_difference": -0.475, "mean_absolute_difference_as_percent_of_the_mean_size": 17.2, "mean_absolute_difference_in_changes_between_members_as_percent_of_their_mean_size": 12.7}, "LDA against r²SCAN+rVV10": {"on_each_member's_sign": {"agree": 6, "disagree": 0}, "on_each_pair's_order": {"agree": 14, "disagree": 0, "too_close_to_tell": 1}, "mean_difference": -0.468, "mean_absolute_difference_as_percent_of_the_mean_size": 16.9, "mean_absolute_difference_in_changes_between_members_as_percent_of_their_mean_size": 24.5}, "HSE06 against r²SCAN+rVV10": {"on_each_member's_sign": {"agree": 6, "disagree": 0}, "on_each_pair's_order": {"agree": 15, "disagree": 0}, "mean_difference": 0.777, "mean_absolute_difference_as_percent_of_the_mean_size": 28.1, "mean_absolute_difference_in_changes_between_members_as_percent_of_their_mean_size": 7.0}}}, {"quantity": "the barrier to uniform reversal by the layered hexagonal structure, in meV per formula unit", "methods_and_checks": ["DFT, from structures that the learned potential PET-MAD proposed. Each semilocal functional has its own relaxations, and any other method is a single point on those of r²SCAN+rVV10. A film is a bulk cell, strained from its own composition's stress-free wurtzite phase. A barrier is its top over the starting state, so it leaves out the larger climb from any lower structure on the way. Barriers have no measured values. The nearest checks against measurements follow, for r²SCAN+rVV10. The steepest slope of a uniform reversal's energy against its polarisation, in stress-free cells, against alloy films' coercive fields: 4.0 times as large on 9 values (mark 50%). This missed our marks. In clamped AlScN it's 6 times. Films switch by nuclei and moving walls. That slope's relative changes, against those of coercive fields: the changes are 39% off; 12 of 14 go the right way. This met our marks."], "members": [{"member": "Sc", "r²SCAN+rVV10": 112.3, "r²SCAN": 124.1, "PBEsol": 76.2, "LDA": 66.2, "HSE06": 112.1}, {"member": "Y", "r²SCAN+rVV10": 235.3, "r²SCAN": 239.4, "PBEsol": 196.9, "LDA": 201.6, "HSE06": 228.8}, {"member": "Gd", "r²SCAN+rVV10": 279.2, "r²SCAN": 278.4, "PBEsol": 244.0, "LDA": 251.9, "HSE06": 277.3}, {"member": "La", "note": "No value, as the reversed state had 1 of its 24 columns turn back."}, {"member": "Lu", "r²SCAN+rVV10": 202.7, "r²SCAN": 211.6, "PBEsol": 167.8, "LDA": 166.5, "HSE06": 219.1}, {"member": "In", "r²SCAN+rVV10": 394.0, "r²SCAN": 397.3, "PBEsol": 367.4, "LDA": 379.6, "HSE06": 393.2}], "agreement": {"margin": 2.0, "all methods": {"on_each_member's_sign": {"agree": 5, "disagree": 0}, "on_each_pair's_order": {"agree": 10, "disagree": 0}}, "r²SCAN against r²SCAN+rVV10": {"on_each_member's_sign": {"agree": 5, "disagree": 0}, "on_each_pair's_order": {"agree": 10, "disagree": 0}, "mean_difference": 5.46, "mean_absolute_difference_as_percent_of_the_mean_size": 2.4, "mean_absolute_difference_in_changes_between_members_as_percent_of_their_mean_size": 4.8}, "PBEsol against r²SCAN+rVV10": {"on_each_member's_sign": {"agree": 5, "disagree": 0}, "on_each_pair's_order": {"agree": 10, "disagree": 0}, "mean_difference": -34.2, "mean_absolute_difference_as_percent_of_the_mean_size": 14.0, "mean_absolute_difference_in_changes_between_members_as_percent_of_their_mean_size": 3.9}, "LDA against r²SCAN+rVV10": {"on_each_member's_sign": {"agree": 5, "disagree": 0}, "on_each_pair's_order": {"agree": 10, "disagree": 0}, "mean_difference": -31.5, "mean_absolute_difference_as_percent_of_the_mean_size": 12.9, "mean_absolute_difference_in_changes_between_members_as_percent_of_their_mean_size": 11.3}, "HSE06 against r²SCAN+rVV10": {"on_each_member's_sign": {"agree": 5, "disagree": 0}, "on_each_pair's_order": {"agree": 10, "disagree": 0}, "mean_difference": 1.4, "mean_absolute_difference_as_percent_of_the_mean_size": 2.1, "mean_absolute_difference_in_changes_between_members_as_percent_of_their_mean_size": 7.4}}}, {"quantity": "the barrier on the lowest free path found, in meV per formula unit", "methods_and_checks": ["DFT, from structures that the learned potential PET-MAD proposed. Each semilocal functional has its own relaxations, and any other method is a single point on those of r²SCAN+rVV10. A film is a bulk cell, strained from its own composition's stress-free wurtzite phase. A barrier is its top over the starting state, so it leaves out the larger climb from any lower structure on the way. On a free path the rows of atoms needn't reverse in step, so its barrier depends on the cell's size. The main method is r²SCAN+rVV10. The other methods have only the saddle that is highest in the main one. Barriers have no measured values. The nearest checks against measurements follow, for r²SCAN+rVV10. The steepest slope of a uniform reversal's energy against its polarisation, in stress-free cells, against alloy films' coercive fields: 4.0 times as large on 9 values (mark 50%). This missed our marks. In clamped AlScN it's 6 times. Films switch by nuclei and moving walls. That slope's relative changes, against those of coercive fields: the changes are 39% off; 12 of 14 go the right way. This met our marks."], "members": [{"member": "Sc", "r²SCAN+rVV10": 53.6, "r²SCAN": 52.6, "PBEsol": 48.8, "LDA": 48.2, "HSE06": 50.8}, {"member": "Y", "r²SCAN+rVV10": 34.5, "r²SCAN": 30.3, "PBEsol": 36.4, "LDA": 39.0, "HSE06": 29.5}, {"member": "Gd", "r²SCAN+rVV10": 31.2, "r²SCAN": 26.2, "PBEsol": 33.5, "LDA": 36.7, "HSE06": 23.0}, {"member": "La", "note": "No value, for a reason that its own record gives."}, {"member": "Lu", "r²SCAN+rVV10": 47.7, "r²SCAN": 44.7, "PBEsol": 46.5, "LDA": 49.3, "HSE06": 41.4}, {"member": "In", "r²SCAN+rVV10": 87.0, "r²SCAN": 83.3, "PBEsol": 83.5, "LDA": 87.9, "HSE06": 83.3}], "agreement": {"margin": 2.0, "all methods": {"on_each_member's_sign": {"agree": 5, "disagree": 0}, "on_each_pair's_order": {"agree": 9, "disagree": 0, "too_close_to_tell": 1}}, "r²SCAN against r²SCAN+rVV10": {"on_each_member's_sign": {"agree": 5, "disagree": 0}, "on_each_pair's_order": {"agree": 10, "disagree": 0}, "mean_difference": -3.38, "mean_absolute_difference_as_percent_of_the_mean_size": 6.7, "mean_absolute_difference_in_changes_between_members_as_percent_of_their_mean_size": 7.0}, "PBEsol against r²SCAN+rVV10": {"on_each_member's_sign": {"agree": 5, "disagree": 0}, "on_each_pair's_order": {"agree": 10, "disagree": 0}, "mean_difference": -1.06, "mean_absolute_difference_as_percent_of_the_mean_size": 5.4, "mean_absolute_difference_in_changes_between_members_as_percent_of_their_mean_size": 15.0}, "LDA against r²SCAN+rVV10": {"on_each_member's_sign": {"agree": 5, "disagree": 0}, "on_each_pair's_order": {"agree": 9, "disagree": 0, "too_close_to_tell": 1}, "mean_difference": 1.42, "mean_absolute_difference_as_percent_of_the_mean_size": 7.0, "mean_absolute_difference_in_changes_between_members_as_percent_of_their_mean_size": 19.4}, "HSE06 against r²SCAN+rVV10": {"on_each_member's_sign": {"agree": 5, "disagree": 0}, "on_each_pair's_order": {"agree": 10, "disagree": 0}, "mean_difference": -5.2, "mean_absolute_difference_as_percent_of_the_mean_size": 10.2, "mean_absolute_difference_in_changes_between_members_as_percent_of_their_mean_size": 10.3}}}, {"quantity": "the polarisation that reverses by the layered hexagonal structure, in μC/cm²", "methods_and_checks": ["DFT, from structures that the learned potential PET-MAD proposed. Each semilocal functional has its own relaxations, and any other method is a single point on those of r²SCAN+rVV10. A film is a bulk cell, strained from its own composition's stress-free wurtzite phase. The nearest checks against measurements follow, for r²SCAN+rVV10. The polarisation, against the remanent one of AlScN, AlBN, AlYN, AlGdN, GaScN and ZnMgO films: 7% off on 15 values (mark 10%); the changes are 37% off; 6 of 6 go the right way. This met our marks."], "members": [{"member": "Sc", "r²SCAN+rVV10": 95.1, "r²SCAN": 96.8, "PBEsol": 91.0, "LDA": 89.6}, {"member": "Y", "r²SCAN+rVV10": 94.1, "r²SCAN": 94.5, "PBEsol": 92.0, "LDA": 92.9}, {"member": "Gd", "r²SCAN+rVV10": 97.7, "r²SCAN": 97.8, "PBEsol": 95.9, "LDA": 97.2}, {"member": "La", "note": "No value, as the reversed state had 1 of its 24 columns turn back."}, {"member": "Lu", "r²SCAN+rVV10": 96.6, "r²SCAN": 97.2, "PBEsol": 94.6, "LDA": 95.4}, {"member": "In", "r²SCAN+rVV10": 116.8, "r²SCAN": 116.7, "PBEsol": 116.6, "LDA": 118.6}], "agreement": {"margin": 0.3, "all methods": {"on_each_member's_sign": {"agree": 5, "disagree": 0}, "on_each_pair's_order": {"agree": 9, "disagree": 1}}, "r²SCAN against r²SCAN+rVV10": {"on_each_member's_sign": {"agree": 5, "disagree": 0}, "on_each_pair's_order": {"agree": 10, "disagree": 0}, "mean_difference": 0.54, "mean_absolute_difference_as_percent_of_the_mean_size": 0.6, "mean_absolute_difference_in_changes_between_members_as_percent_of_their_mean_size": 8.5}, "PBEsol against r²SCAN+rVV10": {"on_each_member's_sign": {"agree": 5, "disagree": 0}, "on_each_pair's_order": {"agree": 9, "disagree": 1}, "mean_difference": -2.04, "mean_absolute_difference_as_percent_of_the_mean_size": 2.0, "mean_absolute_difference_in_changes_between_members_as_percent_of_their_mean_size": 16.9}, "LDA against r²SCAN+rVV10": {"on_each_member's_sign": {"agree": 5, "disagree": 0}, "on_each_pair's_order": {"agree": 9, "disagree": 1}, "mean_difference": -1.32, "mean_absolute_difference_as_percent_of_the_mean_size": 2.0, "mean_absolute_difference_in_changes_between_members_as_percent_of_their_mean_size": 31.9}}}]}